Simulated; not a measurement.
{"formula": "La4RuSb", "space_group": "P2_1/m", "property": "orbital make-up of the electronic states", "method": {"name": "r²SCAN, with Löwdin's projections of the states", "program": "our DFT code", "known_error": "In our tests on 61 crystals, our DFT code and VASP agreed within 0.05 eV on a centre and 1 point on a share nine times in ten, but another choice of orbitals often changes a share by 10 to 60% of itself, and typically moves a centre by 0.1 eV, or by 0.3 for an early metal's d and 0.7 for a metal's p."}, "notes": ["Our DFT code projects the states on free atoms' orbitals, made orthogonal by Löwdin's method, and our own script averages over energy, so counts and shares are approximate.", "A shell's centre is the mean energy of the middle 80% of its filled states, over all its element's atoms, and its marks are the means around their 10% and 90% points. Its count includes its share of the bonds, so a formally empty shell has one too.", "Energies are from the Fermi level, and states are counted down to −12 eV, or −17 for La 5d, Sb 5s and Sb 5p. A shell may have gaps between its marks, so its centre is a mean and needn't be a level. Weight in a distant band can pull a mark far out, and the centre too.", "Densities of states are of both spins, and are converged to about 5%, except beside narrow peaks and in dips. Those at the Fermi level are averaged over about 0.1 eV, so beside a steep edge they take in its tail.", "The rest of the states lies in shells that aren't named, such as most elements' outer s, or in no orbital, as between the atoms. Most metals' empty p shells aren't projected on, so their neighbours' counts and shares take in part of that weight.", "The d shell of La is wide enough to take in part of the neighbours' states, so its weight in the filled states and at the Fermi level can be too high.", "The f shell of La is empty in the free atom, so its count is mixed in from other states, and its weight in the filled states and at the Fermi level depends much on the projection.", "These states are calculated without spin–orbit coupling, which would split Sb 5p."], "caution": "The crystal's structure or ground state is in some doubt; see the notes after the results.", "values": {"filled_shells": {"La 5d": {"electrons_per_atom": 2.1, "centre_eV": -1.73, "lower_mark_eV": -3.7, "upper_mark_eV": -0.3}, "La 4f": {"electrons_per_atom": 0.2, "centre_eV": -1.7, "lower_mark_eV": -2.8, "upper_mark_eV": -0.2}, "Ru 4d": {"electrons_per_atom": 7.3, "centre_eV": -2.24, "lower_mark_eV": -2.9, "upper_mark_eV": -1.6}, "Sb 5s": {"electrons_per_atom": 1.5, "centre_eV": -9.33, "lower_mark_eV": -9.5, "upper_mark_eV": -8.8}, "Sb 5p": {"electrons_per_atom": 3.7, "centre_eV": -2.62, "lower_mark_eV": -3.4, "upper_mark_eV": -1.5}}, "states_at_the_fermi_level_per_eV_per_atom": 0.78, "mean_states_per_eV_per_atom_in_ranges_from_the_fermi_level": {"−1.5 to 0 eV": 0.57, "−0.3 to 0 eV": 0.81, "0 to 0.3 eV": 0.94, "0 to 1.5 eV": 1.36}, "shares_at_the_fermi_level_percent": {"La 5d": 70, "La 4f": 7, "Ru 4d": 6, "Sb 5p": 3, "the rest": 13}, "states_at_the_fermi_level_per_eV_per_atom_of_its_element": {"La 5d": 0.82, "La 4f": 0.083, "Ru 4d": 0.28, "Sb 5s": 0.012, "Sb 5p": 0.15}}, "structure": {"cell": {"a": 6.474, "b": 6.997, "c": 8.53, "beta": 94.4}, "sites": [["La", "2e", 0.0786, 0.25, 0.0882], ["La", "2e", 0.8382, 0.25, 0.6043], ["La", "4f", 0.4081, 0.502, 0.7874], ["Ru", "2e", 0.683, 0.25, 0.915], ["Sb", "2e", 0.2967, 0.25, 0.4529]], "relaxed_in": "r²SCAN", "starting_structure": "a calculated one from the Alexandria database"}, "ground_state": {"method": "r²SCAN", "program": "our DFT code", "energy_above_hull_meV_per_atom": 83, "magnetic_order": "ferromagnetic", "kind_of_order_is_decided_in_this_method": false}, "notes_on_the_results": {"notes": ["Within 1.5 eV of the Fermi level the density of states, per eV and atom and averaged over about 0.1 eV, is highest (2.18) at the upper end of that range. Within 1.5 eV of the Fermi level it is lowest (0.074) at −1.30 eV.", "The remaining notes are on the crystal's structure and ground state.", "The magnetic order is undecided, since a rougher run with opposed spins, which are slight within the atomic spheres, ended near or below parallel spins and wasn't followed up. DFT often gives a metal weak moments that the real one lacks, so this one's may not be real."]}, "run_times": {"this_property": ["Our DFT code, r²SCAN single point with density of states, 2 runs (12 atoms, 120 k-points, 800-point k-mesh for the density of states, spin-polarised): 3.5 to 8.3 min each on 16 vCPUs (Intel Xeon)."]}}